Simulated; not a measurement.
{"formula": "CdSe", "space_group": "P6_3mc", "property": "Pockels effect", "method": {"name": "r²SCAN perturbation theory for χ⁽²⁾, the Raman tensors and the Born charges, and r²SCAN+rVV10 finite displacements for the vibrations at Γ, in a clamped cell at 0 K and at low optical frequency", "program": "The DFT code, with our own scripts for combining those by Veithen, Gonze and Ghosez's formula", "known_error": "The error of these figures isn't known, since our tests against measurement counted no such run."}, "notes": ["The remaining notes are on the crystal's structure and ground state.", "A crystal with this formula and space group has been made, but this one began from another, predicted structure, and needn't have the same arrangement of atoms."], "caution": "Some of these results are doubtful; see the notes after them.", "structure": {"cell": {"a": 4.316, "c": 14.088}, "sites": [["Cd", "2a", 0, 0, 0], ["Cd", "2b", "1/3", "2/3", 0.2502], ["Se", "2a", 0, 0, 0.1876], ["Se", "2b", "1/3", "2/3", 0.4379]], "relaxed_in": "r²SCAN+rVV10", "starting_structure": "a calculated one from the Open Quantum Materials Database"}, "values": {"largest_r_pm_per_V": null, "largest_n3r_pm_per_V": null, "largest_n3r_over_the_permittivity_along_the_field_pm_per_V": null}, "ground_state": {"method": "r²SCAN+rVV10", "program": "dft", "energy_above_hull_meV_per_atom": 0, "magnetic_order": "none"}, "notes_on_the_results": {"notes": ["This run failed a check, so its figures are only in these notes, as calculated, and aren't given as values. The program's own bound on the numerical error of its third-order response, in r²SCAN, stayed over a quarter of the largest entry on the meshes that were tried.", "The electrons' response keeps r²SCAN's own gap, which is about 1.1 eV on its k-mesh, though a mesh can miss the band edges. The cell is clamped, as above its acoustic resonances, so the part that a piezoelectric strain adds is left out.", "r in pm/V, with its electrons' and its ions' parts in brackets, and x along a and z along c: r₃₃ = −4.26 (−3.28, −0.99), r₁₃ = +2.11 (+1.64, +0.47), r₅₁ = +2.07 (+1.62, +0.44), and symmetry gives the rest.", "The largest coefficient for any polarisation of the light and direction of the field is 4.26 pm/V, for light polarised along c and a field along c. The clamped permittivity along that field is 9.88.", "Of that coefficient, taken as positive, the electrons give +3.28 pm/V and the ions +0.99. The ions' largest part comes from the vibration at 167 cm⁻¹ (+0.99 pm/V, with its kinetic energy 59% on Se and 41% on Cd).", "The electrons' refractive index n at low frequency is 2.530 for light polarised across c and 2.539 along it. A field E changes the refractive index n by −n³rE/2.", "The product n³r reaches 69.8 pm/V, for about the same light and field as r.", "The ratio of n³r to the clamped permittivity along the field reaches 7.07 pm/V, for about the same light and field as r.", "The k-points, the basis and the real-space grids leave an error of up to about 143% of the largest entry of χ⁽²⁾ or of the Raman tensors. That is the program's own bound, whose part from the k-points was 2 to 25 times the true error in our tests.", "The remaining notes are on the crystal's structure and ground state.", "At its size, the gap in r²SCAN+rVV10 is typically 20 to 40% too narrow, by our tests, and can be under half the real one."]}, "run_times": {"this_property": ["r²SCAN DFPT Raman tensors and χ⁽²⁾ with their ground state, 2 runs (8 atoms, 400-point k-mesh for the field's response in a reduced basis): 18 min (72 k-points) and 29 min (147 k-points) on 16 vCPUs.", "r²SCAN+rVV10 finite-difference Γ-point phonons with their ground state (8 atoms, 147 k-points): 3.6 min on 16 vCPUs (Intel Xeon).", "r²SCAN DFPT permittivity and Born charges with their ground state, 2 runs (8 atoms): 78 s (147 k-points, 400-point k-mesh for the field's response in a reduced basis) and 3.8 min (576 k-points, 1,944-point k-mesh for the field's response in a reduced basis) on 16 vCPUs (AMD EPYC).", "Together these used 15 vCPU-hours."]}}